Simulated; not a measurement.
{"formula": "La5O4(TeO3)2Br3", "space_group": "C2/m", "property": "spin–orbit splittings at the band edges", "method": {"name": "r²SCAN with spin–orbit coupling", "program": "dft", "known_error": "In our tests on 11 semiconductors with no atom heavier than tellurium, r²SCAN's split-off energies were typically 5% under the measured ones (in Carrier and Wei, arXiv:cond-mat/0403409), while its gaps are usually too narrow, and its spin splittings have had only one test against measurement (Sakano et al., arXiv:1205.3005)."}, "notes": ["The bands, and so the gap, were made self-consistent with spin–orbit coupling, with no atom moved.", "The crystal has an inversion, which with time reversal keeps every level twofold, so no band's spins are split.", "Coordinates of k are in the reciprocal axes of the conventional cell.", "The remaining notes are on the crystal's structure and ground state.", "The gap in r²SCAN is typically 20 to 30% too narrow, by our tests."], "structure": {"cell": {"a": 13.117, "b": 5.753, "c": 10.514, "beta": 93.84}, "sites": [["La", "2a", 0, 0, 0], ["La", "4i", 0.2962, 0, 0.104], ["La", "4i", 0.3857, 0, 0.7699], ["Te", "4i", 0.0726, 0, 0.6834], ["Br", "2d", 0, 0.5, 0.5], ["Br", "4i", 0.1812, 0, 0.3673], ["O", "4i", 0.2082, 0, 0.7437], ["O", "8j", 0.0391, 0.2394, 0.798], ["O", "8j", 0.1488, 0.2533, 0.0573]], "relaxed_in": "r²SCAN", "starting_structure": "a guess, made by putting other elements into another crystal's structure, and relaxing or resizing it with learned potentials"}, "values": {"r²SCAN_gap_without_the_coupling_eV": 3.99, "r²SCAN_gap_with_the_coupling_eV": 3.91, "valence_top_at": "Γ", "conduction_bottom_at": "near k = (0.14, 0.51, 0.46)", "valence_spin_splitting_meV": 0, "valence_spin_splitting_coefficient_α_eV_Å": 0, "conduction_spin_splitting_meV": 0, "conduction_spin_splitting_coefficient_α_eV_Å": 0}, "ground_state": {"method": "r²SCAN", "program": "dft", "energy_above_hull_meV_per_atom": 0, "magnetic_order": "none"}, "notes_on_the_results": {"notes": ["Without the coupling, neither edge is a threefold level that lies clear of the other bands, so no split-off energy is given."]}, "run_times": {"this_property": ["r²SCAN+SOC single point with band energies (20 atoms, 30 k-points, with a search for the band edges over many further k-points): 19 s on 16 vCPUs (AMD EPYC)."]}}